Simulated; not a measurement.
{"material": "amorphous Ge₅₀Si₁₄Se₃₆", "nominal_atomic_percent": {"Ge": 50.0, "Se": 36.0, "Si": 14.0}, "how_its_cells_were_made": "A learned potential (a NEP) cooled 6 melts of about 100 atoms (starting temperature 1200 K) at 0.7 K/ps, under 0.3 GPa, and another, PET-MAD, annealed them. VASP, in r²SCAN+rVV10 without spin, then relaxed each glass's atoms and volume at 0 K. The melts were cooled under a load, which was chosen to bring six trial glasses near their measured densities. So fast a quench leaves more disorder than a real glass has, and the composition may really crystallise or unmix.", "cell": "Number 2 of 6. One cell's values scatter about the glass's.", "atoms_in_the_cell": {"Ge": 50, "Se": 36, "Si": 14}, "structure": {"method": "A learned potential's quench, last relaxed in r²SCAN+rVV10 by our DFT code.", "cubic_cell_side_angstrom": 13.587, "positions_angstrom": {"Ge": [[8.36, 12.76, 0.76], [0.25, 4.76, 6.69], [0.79, 5.38, 1.79], [11.96, 8.29, 6.1], [1.29, 12.89, 8.11], [2.56, 13.54, 11.84], [7.4, 3.07, 1.0], [0.38, 10.79, 11.47], [11.5, 1.5, 1.13], [11.58, 1.21, 7.13], [9.83, 3.19, 0.3], [3.42, 8.24, 1.92], [0.38, 10.51, 4.82], [11.99, 11.87, 10.38], [4.85, 13.0, 12.61], [12.66, 5.78, 0.09], [8.19, 7.05, 9.27], [10.53, 8.97, 13.24], [12.44, 12.51, 8.07], [9.48, 9.83, 3.6], [0.18, 5.59, 9.44], [2.14, 1.69, 8.15], [2.17, 11.6, 6.15], [2.06, 3.42, 0.62], [3.8, 4.82, 12.77], [5.84, 3.18, 12.66], [10.19, 10.22, 10.94], [7.95, 6.03, 6.95], [0.49, 2.8, 12.33], [8.71, 13.37, 12.02], [10.05, 11.46, 5.4], [10.54, 13.38, 4.05], [6.52, 1.0, 11.66], [5.48, 6.16, 7.48], [13.15, 1.98, 2.88], [9.01, 5.65, 11.16], [12.1, 10.72, 6.38], [7.16, 9.34, 2.56], [10.55, 3.76, 11.53], [1.62, 11.52, 1.37], [4.78, 9.79, 3.27], [3.64, 12.03, 2.78], [11.1, 10.4, 1.73], [5.19, 10.48, 12.54], [13.54, 9.94, 2.37], [10.59, 12.84, 1.69], [7.2, 7.02, 1.6], [4.85, 6.42, 0.85], [9.05, 6.88, 13.45], [1.07, 7.71, 2.82]], "Se": [[6.04, 1.14, 9.33], [1.86, 3.85, 5.01], [1.66, 1.35, 2.02], [6.72, 4.66, 10.89], [6.77, 12.36, 4.42], [8.28, 3.68, 7.63], [10.53, 7.75, 4.25], [10.5, 5.41, 1.25], [8.09, 11.43, 10.77], [7.39, 10.52, 0.46], [12.78, 0.38, 4.73], [9.77, 8.89, 8.8], [13.44, 2.58, 8.08], [4.74, 0.4, 1.33], [8.91, 12.26, 7.37], [4.27, 6.84, 5.5], [9.33, 1.8, 4.52], [5.27, 11.8, 8.01], [2.32, 2.11, 10.76], [0.78, 8.08, 5.44], [2.99, 8.85, 8.73], [3.18, 6.21, 10.78], [4.53, 4.0, 7.9], [3.19, 13.26, 4.77], [13.32, 8.11, 9.54], [7.21, 9.19, 6.17], [11.91, 4.74, 5.08], [12.81, 8.14, 13.19], [10.32, 1.97, 9.89], [2.87, 9.78, 0.06], [4.31, 4.76, 2.54], [7.78, 5.81, 3.64], [6.46, 8.35, 10.4], [11.27, 5.28, 8.56], [2.32, 11.83, 10.09], [5.82, 2.6, 4.66]], "Si": [[11.6, 7.45, 8.32], [7.0, 0.82, 1.71], [12.75, 0.89, 12.83], [0.66, 12.68, 13.05], [11.01, 0.29, 11.34], [4.62, 7.37, 9.4], [6.98, 11.47, 6.57], [0.02, 4.16, 3.71], [3.87, 10.2, 7.11], [5.0, 8.98, 5.51], [6.42, 4.09, 2.98], [7.28, 0.98, 4.01], [12.79, 4.63, 11.58], [6.46, 3.34, 8.88]]}}, "density": {"method": "The volume that VASP's r²SCAN+rVV10 gave after the learned potential's quench.", "known_error": "It was about 4% under the measured density in 32 chalcogenide glasses and films.", "g_per_cm3": 4.55}, "thermal_conductivity": {"method": "Calculated by the harmonic theory of Allen and Feldman, in r²SCAN+rVV10 without spin, by our plane-wave PAW DFT code. That relaxed the cell's atoms again at its volume, to 0.003 eV/Å, and found its force constants by perturbation theory, at 300 eV and Γ. They were interpolated to 4×4×4 wavevectors. The long-ranged forces of the Born charges are left out in this cell, where the filled and empty levels at that k-point, which may be a defect's, lie within 0.5 eV, and the levels there are smeared by 0.05 eV. A mode's diffusivity sums its couplings to the others by the heat flux, and we gave that sum's delta function a Gaussian's standard deviation of 0.52 meV, which is four spacings of the lower half of the modes. The modes have Bose–Einstein statistics, and the structure is frozen at every temperature. Anharmonicity, the long free paths of sound waves, any electrons' heat and a film's interfaces are left out.", "known_error": "It usually reads low, and it failed its check on changes. For about 35 chalcogenide glasses and films at room temperature, it gave a median of about 0.75 of the measured value, and 0.6 to 1.15 for eight in ten. Most bulk selenides read about 0.7, as did Ge₂Sb₂Te₅, the best-measured film, while one laboratory's films and two Te-rich glasses mostly read high. It followed the changes among bulk Ge–Ga–Se glasses, but among like tellurides it did worse than assuming none. Other temperatures are unchecked, and many such glasses soften or crystallise below 600 K.", "at_300_k_w_per_m_k": 0.241, "along_x_y_and_z_at_300_k_w_per_m_k": [0.253, 0.237, 0.232], "by_temperature_w_per_m_k": {"100 K": 0.208, "150 K": 0.227, "200 K": 0.234, "250 K": 0.238, "300 K": 0.241, "400 K": 0.243, "500 K": 0.244, "600 K": 0.245}}, "run_times": ["r²SCAN+rVV10 relaxation, perturbation theory and Allen–Feldman sums in our DFT code (100 atoms): 723 s on 16 vCPUs (AMD EPYC)."]}